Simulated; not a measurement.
{"formula": "Pt2CrSe6", "space_group": "C2/m", "property": "band gap", "method": {"name": "HSE06, without phonons or spin–orbit coupling", "program": "dft", "known_error": "In our tests HSE06 left no gap in two magnets that are measured to have one of about 1 eV or more."}, "notes": ["The calculation keeps the crystal's symmetry, so it could miss a gap that needs orbitals or charges to order, or atoms to pair.", "The remaining notes are on the crystal's structure and ground state.", "Without a U, r²SCAN+rVV10 can turn an insulating sulfide or selenide with moments into a metal, as r²SCAN did GaV₄S₈ in our tests, though most such metals had no gap in HSE06 either.", "r²SCAN+rVV10 can give a metal moments that are too large, or that the real one lacks, and can choose the wrong order."], "structure": {"cell": {"a": 11.425, "b": 3.69, "c": 10.235, "beta": 115.25}, "sites": [["Pt", "4i", 0.3367, 0, 0.67], ["Cr", "2a", 0, 0, 0], ["Se", "4i", 0.001, 0, 0.7544], ["Se", "4i", 0.3266, 0, 0.4205], ["Se", "4i", 0.3347, 0, 0.914]], "relaxed_in": "r²SCAN+rVV10", "starting_structure": "a calculated one from the Alexandria database"}, "values": {"band_gap_eV": 0.0}, "ground_state": {"method": "r²SCAN+rVV10", "program": "dft", "energy_above_hull_meV_per_atom": 39, "band_gap_eV": 0.0, "band_gap_with_spin_orbit_eV": 0.0, "magnetic_order": "ferromagnetic"}, "notes_on_the_results": {"notes": ["Neither spin has a gap at the Fermi level in HSE06."]}, "run_times": {"this_property": ["HSE06 single point with band energies, 2 runs (9 atoms, 108 k-points, bands at 10 k-points, spin-polarised): 10 to 13 min each on 16 vCPUs (AMD EPYC).", "PBEsol+U single point, 6 runs (9 atoms, 25 k-points, spin-polarised): 10 to 18 s each on 4 vCPUs (AMD EPYC), summing to 86 s.", "PBEsol+U search for the lowest filling of the orbitals (9 atoms, 25 k-points, spin-polarised, light settings): 10 s on 4 vCPUs (AMD EPYC).", "Together these used 6.3 vCPU-hours."]}}